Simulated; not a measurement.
{"formula": "PtSb2", "space_group": "Pa-3", "property": "electric field gradients and quadrupole couplings", "method": {"name": "r²SCAN", "program": "dft", "known_error": "In our tests on 74 crystals, 83 quadrupole couplings of various elements lay typically 10% from the measured ones, and within 25% four times in five, though small ones can be far off."}, "notes": ["The gradients are for atoms at rest. Vzz is the tensor's principal value of largest size. A coupling is the size of eQVzz/h, for the isotope's tabulated quadrupole moment Q (Stone, IAEA, INDC(NDS)-0833, 2021).", "Spin–orbit coupling is left out, which can move the gradients at and beside Pt and Sb. In our tests it moved some heavy elements' by next to nothing, and Bi's in Bi₂Se₃ by over half."], "caution": "The crystal's structure or ground state is in some doubt; see the notes after the results.", "structure": {"cell": {"a": 6.504}, "sites": [["Pt", "4a", 0, 0, 0], ["Sb", "8c", 0.3755, 0.3755, 0.3755]], "relaxed_in": "r²SCAN", "starting_structure": "a measured one from the Crystallography Open Database"}, "values": {"sites": {"Pt": {"Vzz_1e21_V_per_m2": null}, "Sb": {"Vzz_1e21_V_per_m2": 5.97, "asymmetry": 0.0, "Vzz_axis": "along ⟨111⟩ (towards a neighbouring Sb)", "isotope": "121Sb", "quadrupole_coupling_size_MHz": 78.4, "highest_NQR_line_MHz": 23.5}}}, "ground_state": {"method": "r²SCAN", "program": "dft", "energy_above_hull_meV_per_atom": 0, "magnetic_order": "none"}, "notes_on_the_results": {"notes": ["In 10²¹ V/m², Vzz comes out as −6.94 (asymmetry 0.00) at Pt. That isn't given as a value, since this run lacks the harder PAW data that we use for that element.", "Among the atoms of Sb, Vzz lies along 4 different directions.", "By Löwdin's projections, Sb's p orbital along the axis of Vzz holds 1.00 electrons, and the two across it 1.15 each on average. These counts move charge from anions to cations, so they compare only between sites with like neighbours, and to about 0.03 electron. In our tests an imbalance of under 0.2 electron followed the gradient poorly.", "The remaining notes are on the crystal's structure and ground state.", "The ground state's bands, in r²SCAN, touch or overlap only slightly, and that functional can close a real gap."]}, "run_times": {"this_property": ["r²SCAN single point with electric field gradients, 2 runs (12 atoms): 15 s (432 k-points) and 21 s (686 k-points) on 4 vCPUs (AMD EPYC).", "r²SCAN single point (12 atoms, 432 k-points): 20 s on 4 vCPUs (AMD EPYC).", "Together these used 3.7 vCPU-minutes."]}}